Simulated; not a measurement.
{"formula": "K4IBr3", "space_group": "Pm-3m", "property": "spin–orbit splittings at the band edges", "method": {"name": "r²SCAN with spin–orbit coupling", "program": "dft", "known_error": "In our tests on 11 semiconductors with no atom heavier than tellurium, r²SCAN's split-off energies were typically 5% under the measured ones (in Carrier and Wei, arXiv:cond-mat/0403409), while its gaps are usually too narrow, and its spin splittings have had only one test against measurement (Sakano et al., arXiv:1205.3005)."}, "notes": ["The bands, and so the gap, were made self-consistent with spin–orbit coupling, with no atom moved.", "The crystal has an inversion, which with time reversal keeps every level twofold, so no band's spins are split.", "The remaining notes are on the crystal's structure and ground state.", "The gap of a halide in r²SCAN+rVV10 is typically 25 to 35% too narrow, by our tests.", "With spin–orbit coupling a gap in r²SCAN+rVV10 is usually too narrow, so it needn't be nearer the real one than the gap without."], "caution": "The crystal's structure or ground state is in some doubt; see the notes after the results.", "structure": {"cell": {"a": 6.678}, "sites": [["K", "1a", 0, 0, 0], ["K", "3c", 0, 0.5, 0.5], ["I", "1b", 0.5, 0.5, 0.5], ["Br", "3d", 0.5, 0, 0]], "relaxed_in": "r²SCAN+rVV10", "starting_structure": "a calculated one from the Open Quantum Materials Database"}, "values": {"r²SCAN_gap_without_the_coupling_eV": 4.94, "r²SCAN_gap_with_the_coupling_eV": 4.7, "valence_top_at": "Γ", "conduction_bottom_at": "Γ", "valence_spin_splitting_meV": 0, "valence_spin_splitting_coefficient_α_eV_Å": 0, "conduction_spin_splitting_meV": 0, "conduction_spin_splitting_coefficient_α_eV_Å": 0}, "ground_state": {"method": "r²SCAN+rVV10", "program": "dft", "energy_above_hull_meV_per_atom": 16, "magnetic_order": "none"}, "notes_on_the_results": {"notes": ["Without the coupling, the valence edge at Γ has three levels within 1.0 meV. With it, the second pair of levels there lies under 1 meV lower than the first, and the third 435 meV lower. The closest fit to one threefold level has a split-off energy of 435 meV. That doesn't count as a value, since without the coupling another level lies 350 meV lower, and the coupling here may be strong enough to mingle the two.", "Without the coupling, the conduction edge isn't a threefold level that lies clear of the other bands, so it gets no split-off energy.", "The remaining notes are on the crystal's structure and ground state.", "The crystal's relaxation began in space group Pm with 8 atoms in the primitive cell, and ended within 0.03 Å of the higher symmetry of space group Pm-3m.", "Another structure of this formula, one from Alexandria in space group Cmmm, lies 8 meV per atom below the crystal."]}, "run_times": {"this_property": ["r²SCAN single point, 2 runs (8 atoms): 14 s (36 k-points) and 27 s (128 k-points) on 4 vCPUs (Intel Xeon).", "r²SCAN single point with band energies, 2 runs (8 atoms, 36 k-points): 17 s (bands at 5 k-points) and 36 s (bands at 84 k-points) on 4 vCPUs (Intel Xeon).", "r²SCAN+SOC single point with band energies (8 atoms, 36 k-points, with a search for the band edges over many further k-points): 13 s on 16 vCPUs (Intel Xeon).", "Together these used 9.7 vCPU-minutes."]}}